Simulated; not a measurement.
{"material": "amorphous Y₀.₈Ga₀.₂O₁.₅ on monolayer MoS₂", "family": "amorphous insulators on monolayer channels", "design": {"channel": "MoS2", "host": "Y", "guest": "Ga", "share": 0.2, "nitrogen": 0}, "what": "one cell of amorphous Y₀.₈Ga₀.₂O₁.₅", "formula": "Ga8Y32O60", "method": "Quenched from the melt with the learned potential PET-MAD, which also gave the vibrations, and relaxed with its cell in r²SCAN (our DFT code). The gap with vibrations is from one snapshot, so its difference from the gap at rest is noisy. A gap is at Γ. It passes over one filled level for every 20 anions, and up to as many empty ones that are spread over fewer than ten atoms. The optical permittivity is from r²SCAN in VASP.", "check_against_measurements": {"summary": "This method failed its check, against 20 barriers for holes by photoemission on MoS₂ and WS₂ of one or more layers. A change of insulator was 1.31 eV off (root mean square), where 0.5 was allowed and predicting no change gives 1.28. The values were 1.0 eV off, and the worst, one each of TiO₂ and ZnO, 2.5 eV. Three changes of channel on silica were 0.95 eV off, against 0.57. Six conduction edges by internal photoemission were from 0.4 eV too low to 1.4 eV too high. These figures are from before hydrogen was tethered to the anions in the melt. The channel's gap, which the barrier for electrons subtracts, is unchecked, as are the density, the permittivity and the bonds.", "properties": {}}, "caveats": ["By our own rule, a cell is partly crystallised if its cations' strongest Bragg peak is over half a perfect crystal's. Glassy ones have 0.15 to 0.4 of it, and some lie between.", "The hybrid's gaps of these glasses can miss those of real films by about 2 eV either way. Silica's is 9.9 eV against a measured 8.9 (Afanas'ev and Stesmans, 2000)."], "quench_ps": 14.1, "partly_crystallised": false, "density_g_cm3": 5.171, "optical_permittivity_zz": 3.799, "gap_ev": {"r2scan": 4.078, "hse06": 5.085, "dielectric_dependent_pbe0": 5.94, "dielectric_dependent_pbe0_with_vibrations": 5.586}, "cations": {"Ga": {"anions_around": 4.25, "median_bond_angstrom": 1.861}, "Y": {"anions_around": 6.562, "median_bond_angstrom": 2.317}}, "largest_force_left_ev_angstrom": 0.03, "structure_from_learned_potential": {"lattice_angstrom": [[11.224, 0.0, 0.0], [0.0, 11.224, 0.0], [0.0, 0.0, 11.224]], "sites_fractional": [["O", 0.3688, 0.398, 0.0541], ["Y", 0.0482, 0.9439, 0.4849], ["Y", 0.3349, 0.7335, 0.665], ["O", 0.5135, 0.4388, 0.5594], ["Ga", 0.2528, 0.0384, 0.7234], ["O", 0.7744, 0.2909, 0.5184], ["Y", 0.8445, 0.686, 0.3199], ["Ga", 0.8773, 0.1856, 0.4305], ["O", 0.1234, 0.2407, 0.3718], ["Y", 0.5739, 0.7635, 0.8775], ["Y", 0.8669, 0.709, 0.7712], ["O", 0.5433, 0.61, 0.9933], ["O", 0.2078, 0.0534, 0.5622], ["O", 0.6525, 0.9753, 0.8821], ["O", 0.8288, 0.8626, 0.2116], ["Y", 0.2307, 0.7451, 0.2631], ["O", 0.7754, 0.5232, 0.6773], ["O", 0.968, 0.115, 0.5452], ["Y", 0.674, 0.1985, 0.9712], ["O", 0.2413, 0.6329, 0.0752], ["O", 0.7619, 0.7085, 0.9408], ["Y", 0.6869, 0.0322, 0.2339], ["O", 0.6126, 0.2278, 0.3126], ["O", 0.3588, 0.145, 0.8052], ["O", 0.2321, 0.5744, 0.6047], ["O", 0.1623, 0.9289, 0.8058], ["O", 0.1901, 0.7985, 0.4813], ["O", 0.6789, 0.715, 0.4301], ["O", 0.3548, 0.3714, 0.3067], ["Y", 0.3545, 0.5107, 0.4581], ["Y", 0.7079, 0.5264, 0.0395], ["Y", 0.605, 0.6136, 0.5972], ["O", 0.1501, 0.5654, 0.379], ["O", 0.0762, 0.1632, 0.0356], ["O", 0.6899, 0.5815, 0.231], ["O", 0.7872, 0.0533, 0.4015], ["Y", 0.1995, 0.8057, 0.9499], ["O", 0.3875, 0.8569, 0.2904], ["Y", 0.4223, 0.9549, 0.0998], ["Y", 0.1208, 0.5163, 0.769], ["O", 0.2484, 0.6616, 0.8265], ["O", 0.2807, 0.3253, 0.5445], ["O", 0.4586, 0.1422, 0.5759], ["Y", 0.1086, 0.2318, 0.6003], ["Ga", 0.2863, 0.25, 0.3991], ["O", 0.8037, 0.0928, 0.0701], ["Y", 0.6256, 0.1599, 0.49], ["Y", 0.937, 0.3018, 0.0401], ["Ga", 0.1174, 0.653, 0.5131], ["O", 0.3778, 0.6026, 0.2703], ["Y", 0.7867, 0.3211, 0.729], ["Y", 0.0169, 0.0442, 0.8838], ["O", 0.6922, 0.7751, 0.6886], ["Y", 0.7298, 0.8836, 0.5139], ["O", 0.066, 0.9647, 0.2966], ["O", 0.6006, 0.8644, 0.1429], ["Y", 0.7308, 0.387, 0.2927], ["Y", 0.3844, 0.9733, 0.4586], ["O", 0.0169, 0.6458, 0.8841], ["O", 0.6398, 0.3505, 0.1105], ["O", 0.4035, 0.8547, 0.9338], ["O", 0.0275, 0.712, 0.2097], ["Y", 0.4276, 0.3125, 0.683], ["Y", 0.236, 0.263, 0.938], ["O", 0.1318, 0.168, 0.7805], ["O", 0.1448, 0.4238, 0.1646], ["Ga", 0.8992, 0.5005, 0.571], ["O", 0.9963, 0.8962, 0.0219], ["Y", 0.4638, 0.2586, 0.1757], ["Ga", 0.9932, 0.8728, 0.1838], ["Y", 0.0488, 0.5683, 0.0587], ["Ga", 0.7749, 0.0147, 0.7713], ["Y", 0.5395, 0.7268, 0.2888], ["Y", 0.5132, 0.0447, 0.7478], ["O", 0.3862, 0.9238, 0.6625], ["O", 0.9968, 0.6285, 0.6238], ["O", 0.9078, 0.8106, 0.4695], ["O", 0.9879, 0.3837, 0.6483], ["Y", 0.037, 0.4102, 0.3166], ["O", 0.8974, 0.4691, 0.1449], ["O", 0.4435, 0.6837, 0.502], ["Y", 0.7906, 0.8893, 0.0188], ["O", 0.3208, 0.1474, 0.0802], ["O", 0.888, 0.9043, 0.8055], ["O", 0.5755, 0.9684, 0.412], ["O", 0.7911, 0.3679, 0.9236], ["Ga", 0.2991, 0.4846, 0.1783], ["O", 0.5555, 0.1055, 0.098], ["O", 0.0713, 0.4018, 0.9334], ["O", 0.6873, 0.0353, 0.6388], ["O", 0.8802, 0.5078, 0.4097], ["Y", 0.174, 0.0948, 0.1944], ["O", 0.8508, 0.1526, 0.8228], ["O", 0.2248, 0.9038, 0.1227], ["Y", 0.3774, 0.5506, 0.9231], ["O", 0.892, 0.2705, 0.288], ["O", 0.3412, 0.1165, 0.324], ["O", 0.3013, 0.4051, 0.807], ["O", 0.6036, 0.2416, 0.7777], ["O", 0.4838, 0.6425, 0.7549]]}, "structure_after_r2scan": {"lattice_angstrom": [[11.515, -0.045, 0.174], [-0.045, 11.007, -0.045], [0.174, -0.045, 11.056]], "sites_fractional": [["O", 0.3703, 0.3987, 0.0556], ["Y", 0.0479, 0.9393, 0.4867], ["Y", 0.3462, 0.7347, 0.6743], ["O", 0.5143, 0.4349, 0.5538], ["Ga", 0.2529, 0.0404, 0.721], ["O", 0.7741, 0.2922, 0.5186], ["Y", 0.8429, 0.6827, 0.319], ["Ga", 0.8743, 0.1807, 0.4322], ["O", 0.1243, 0.2378, 0.3776], ["Y", 0.5872, 0.7623, 0.8769], ["Y", 0.8702, 0.7101, 0.7684], ["O", 0.5452, 0.6112, 0.997], ["O", 0.203, 0.0532, 0.5607], ["O", 0.6656, 0.9827, 0.8864], ["O", 0.8248, 0.8644, 0.2154], ["Y", 0.231, 0.7473, 0.2569], ["O", 0.7804, 0.5283, 0.6768], ["O", 0.9633, 0.1116, 0.5459], ["Y", 0.672, 0.1995, 0.969], ["O", 0.236, 0.6269, 0.0785], ["O", 0.768, 0.7087, 0.9414], ["Y", 0.6765, 0.0352, 0.2377], ["O", 0.6097, 0.2259, 0.316], ["O", 0.3556, 0.1467, 0.8062], ["O", 0.2385, 0.5815, 0.6056], ["O", 0.1616, 0.9286, 0.8073], ["O", 0.1906, 0.8007, 0.4672], ["O", 0.6801, 0.7111, 0.4312], ["O", 0.3494, 0.3703, 0.3083], ["Y", 0.3595, 0.5117, 0.4584], ["Y", 0.706, 0.5263, 0.0404], ["Y", 0.6078, 0.6095, 0.5961], ["O", 0.1529, 0.5585, 0.3766], ["O", 0.0757, 0.1603, 0.0374], ["O", 0.6925, 0.5776, 0.234], ["O", 0.7769, 0.0545, 0.4038], ["Y", 0.1637, 0.7982, 0.9503], ["O", 0.3877, 0.8585, 0.2797], ["Y", 0.4226, 0.955, 0.089], ["Y", 0.1269, 0.5171, 0.7713], ["O", 0.2521, 0.666, 0.8337], ["O", 0.2782, 0.3262, 0.551], ["O", 0.4547, 0.1403, 0.5755], ["Y", 0.1042, 0.2307, 0.5989], ["Ga", 0.2833, 0.2476, 0.4039], ["O", 0.8034, 0.1061, 0.073], ["Y", 0.6231, 0.1642, 0.4991], ["Y", 0.9271, 0.2869, 0.0473], ["Ga", 0.1277, 0.6524, 0.5115], ["O", 0.3771, 0.6042, 0.2698], ["Y", 0.7878, 0.324, 0.7293], ["Y", 0.0163, 0.0477, 0.8775], ["O", 0.6946, 0.7724, 0.693], ["Y", 0.7288, 0.8831, 0.5131], ["O", 0.0634, 0.965, 0.2952], ["O", 0.6035, 0.8645, 0.135], ["Y", 0.734, 0.3839, 0.2938], ["Y", 0.3838, 0.9725, 0.4559], ["O", 0.0227, 0.6535, 0.8884], ["O", 0.6376, 0.3498, 0.1134], ["O", 0.4398, 0.8857, 0.9032], ["O", 0.025, 0.7121, 0.2053], ["Y", 0.4241, 0.3095, 0.6854], ["Y", 0.2326, 0.2667, 0.9429], ["O", 0.1344, 0.1718, 0.7801], ["O", 0.1458, 0.4105, 0.1625], ["Ga", 0.9062, 0.506, 0.5715], ["O", 0.9892, 0.9003, 0.0211], ["Y", 0.4631, 0.2609, 0.177], ["Ga", 0.9851, 0.8743, 0.1862], ["Y", 0.0467, 0.5555, 0.0613], ["Ga", 0.7779, 0.0175, 0.7655], ["Y", 0.5385, 0.7325, 0.2928], ["Y", 0.5066, 0.0343, 0.7625], ["O", 0.3788, 0.9275, 0.6578], ["O", 0.0063, 0.6318, 0.6246], ["O", 0.9041, 0.8104, 0.4712], ["O", 0.9878, 0.3854, 0.6468], ["Y", 0.0375, 0.4036, 0.3194], ["O", 0.8963, 0.462, 0.1501], ["O", 0.451, 0.6871, 0.5024], ["Y", 0.7879, 0.893, 0.0223], ["O", 0.3222, 0.1474, 0.0785], ["O", 0.8932, 0.908, 0.7897], ["O", 0.573, 0.9573, 0.4081], ["O", 0.7908, 0.369, 0.9258], ["Ga", 0.2936, 0.4827, 0.1819], ["O", 0.5524, 0.1053, 0.0968], ["O", 0.0675, 0.3998, 0.931], ["O", 0.6794, 0.0324, 0.6427], ["O", 0.8842, 0.5073, 0.41], ["Y", 0.1764, 0.0935, 0.1927], ["O", 0.8544, 0.1566, 0.8181], ["O", 0.2266, 0.9001, 0.1113], ["Y", 0.3795, 0.5552, 0.9283], ["O", 0.8942, 0.2643, 0.2874], ["O", 0.3386, 0.1149, 0.3231], ["O", 0.2994, 0.4108, 0.8107], ["O", 0.6032, 0.2443, 0.7761], ["O", 0.4876, 0.6382, 0.7582]]}, "run_times": ["r²SCAN and HSE06 on the channel in our DFT code, 2 runs (3 to 12 atoms): 8 to 30 s each on 16 vCPUs (AMD EPYC, Intel Xeon).", "melt, quench and vibrations of the glass with PET-MAD, 6 runs (100 atoms): 1,269 to 1,953 s each on 4 vCPUs (AMD EPYC).", "r²SCAN relaxation of the glass in our DFT code, 6 runs (100 atoms): 99 to 642 s each on 16 vCPUs (AMD EPYC, Intel Xeon).", "levels of the glass in our DFT code, once with HSE06 and twice with dielectric-dependent PBE0, 6 runs (100 atoms): 203 to 307 s each on 16 vCPUs (AMD EPYC).", "melt and quench of the film with PET-MAD, 16 runs (127 atoms): 789 to 1,970 s each on 4 vCPUs (AMD EPYC, Intel Xeon).", "relaxation of the sheet on the film with PET-MAD and D3, 16 runs (163 atoms): 282 to 699 s each on 4 vCPUs (AMD EPYC, Intel Xeon).", "r²SCAN+rVV10 relaxation of the stack in our DFT code, 16 runs (163 atoms): 71 to 140 s each on 16 vCPUs (AMD EPYC)."]}